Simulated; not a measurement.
{"formula": "Y2Zr3Ir2", "space_group": "C2/m", "property": "orbital make-up of the electronic states", "method": {"name": "r²SCAN, with Löwdin's projections of the states", "program": "our DFT code", "known_error": "In our tests on 61 crystals, our DFT code and VASP agreed within 0.05 eV on a centre and 1 point on a share nine times in ten, but another choice of orbitals often changes a share by 10 to 60% of itself, and typically moves a centre by 0.1 eV, or by 0.3 for an early metal's d and 0.7 for a metal's p."}, "notes": ["Our DFT code projects the states on free atoms' orbitals, made orthogonal by Löwdin's method, and our own script averages over energy, so counts and shares are approximate.", "A shell's centre is the mean energy of the middle 80% of its filled states, over all its element's atoms, and its marks are the means around their 10% and 90% points. Its count includes its share of the bonds, so a formally empty shell has one too.", "Energies are from the Fermi level, and states are counted down to −12 eV, or −17 for Y 4d and Zr 4d. A shell may have gaps between its marks, so its centre is a mean and needn't be a level. Weight in a distant band can pull a mark far out, and the centre too.", "Densities of states are of both spins, and are converged to about 5%, except beside narrow peaks and in dips. Those at the Fermi level are averaged over about 0.1 eV, so beside a steep edge they take in its tail.", "The rest of the states lies in shells that aren't named, such as most elements' outer s, or in no orbital, as between the atoms. Most metals' empty p shells aren't projected on, so their neighbours' counts and shares take in part of that weight.", "The d shell of Y is wide enough to take in part of the neighbours' states, so its weight in the filled states and at the Fermi level can be too high.", "These states are calculated without spin–orbit coupling, which would split Ir 5d."], "structure": {"cell": {"a": 11.742, "b": 3.71, "c": 8.268, "beta": 116.37}, "sites": [["Y", "4i", 0.3521, 0, 0.1996], ["Zr", "2a", 0, 0, 0], ["Zr", "4i", 0.1218, 0, 0.4406], ["Ir", "4i", 0.3405, 0, 0.7631]], "relaxed_in": "r²SCAN", "starting_structure": "a calculated one from the Alexandria database"}, "values": {"filled_shells": {"Y 4d": {"electrons_per_atom": 2.0, "centre_eV": -1.69, "lower_mark_eV": -4.0, "upper_mark_eV": -0.2}, "Zr 4d": {"electrons_per_atom": 3.0, "centre_eV": -2.14, "lower_mark_eV": -4.2, "upper_mark_eV": -0.3}, "Ir 5d": {"electrons_per_atom": 8.0, "centre_eV": -3.27, "lower_mark_eV": -4.1, "upper_mark_eV": -2.0}}, "states_at_the_fermi_level_per_eV_per_atom": 0.97, "mean_states_per_eV_per_atom_in_ranges_from_the_fermi_level": {"−1.5 to 0 eV": 0.78, "−0.3 to 0 eV": 1.0, "0 to 0.3 eV": 1.07, "0 to 1.5 eV": 1.04}, "shares_at_the_fermi_level_percent": {"Zr 4d": 46, "Y 4d": 31, "Ir 5d": 7, "the rest": 15}, "states_at_the_fermi_level_per_eV_per_atom_of_its_element": {"Y 4d": 1.07, "Zr 4d": 1.04, "Ir 5d": 0.25}}, "ground_state": {"method": "r²SCAN", "program": "our DFT code", "energy_above_hull_meV_per_atom": 85, "magnetic_order": "none"}, "notes_on_the_results": {"notes": ["Within 1.5 eV of the Fermi level the density of states, per eV and atom and averaged over about 0.1 eV, is highest (1.20) at +0.45 eV. Within 1.5 eV of the Fermi level it is lowest (0.45) at −1.40 eV."]}, "run_times": {"this_property": ["Our DFT code, r²SCAN single point with density of states (7 atoms, 11×11×11 k-mesh, 20×20×20 k-mesh for the density of states): 84 s on 16 vCPUs (AMD EPYC)."]}}